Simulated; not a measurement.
{"formula": "VMn2Fe", "space_group": "F-43m", "property": "magnetic moments under pressure", "method": {"name": "r²SCAN, from cells of slightly less and more volume with the shape and atoms relaxed, at 0 K", "program": "dft", "known_error": "In our tests of r²SCAN on three strongly magnetic metals, the net moment's fall with pressure was within 12% of the measured one in two of them, but three times too small in YFe₂, and in 29 crystals whose d ln m/d ln V was 1 or more, another meta-GGA found no magnetic order in half, and typically differed by a factor of two in the rest."}, "notes": ["r²SCAN can give V, Cr or Mn moments that are too large, or that the real metal lacks, and may then make it far too soft. In one test, on ten metals in which a third or more of the atoms were of those elements and had at least 1 μB, three bulk moduli were 24 to 43% below the measured ones, and the rest within 18%.", "The remaining notes are on the crystal's structure and ground state.", "r²SCAN puts the magnetic metals Cr, Fe and Co too low in energy beside many of their compounds, so one that has been made can seem unstable, most of all where that element is among its competing phases.", "r²SCAN can give a metal moments that are too large, or that the real one lacks, and can choose the wrong order.", "r²SCAN's large moments on Mn made several metals' volumes over 5% too large in our tests."], "values": {"log_moment_slope_with_log_volume": 0.97, "hydrostatic_bulk_modulus_GPa": 79.6}, "structure": {"cell": {"a": 6.035}, "sites": [["V", "4a", 0, 0, 0], ["Mn", "4b", 0.5, 0.5, 0.5], ["Mn", "4c", 0.25, 0.25, 0.25], ["Fe", "4d", 0.75, 0.75, 0.75]], "relaxed_in": "r²SCAN", "starting_structure": "a calculated one from the Open Quantum Materials Database"}, "ground_state": {"method": "r²SCAN", "program": "dft", "energy_above_hull_meV_per_atom": 121, "magnetic_order": "ferrimagnetic"}, "notes_on_the_results": {"notes": ["With 2% less and more volume (steps of 0.02 in ln V), and the shape and atoms relaxed, in the same magnetic order, the pressure changes by +1.57 and −1.62 GPa, which is a bulk modulus of 79.6 GPa.", "The integral of the spin density's size, which is 3.23 μB per atom, changes by −2.05% when squeezed and by +1.84% when stretched, so d ln m/d ln V is 0.97. The net moment changes by −0.173 and +0.150 μB per formula unit."]}, "run_times": {"this_property": ["r²SCAN relaxation in a fixed cell, 3 runs (4 atoms, 16×16×16 k-mesh, spin-polarised, 1 step): 10 to 14 s each on 16 vCPUs (Intel Xeon), summing to 35 s."]}}